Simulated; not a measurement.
{"formula": "Mn2HfS4", "space_group": "P4_122", "property": "band gap and magnetic moments under pressure", "method": {"name": "r²SCAN, from cells of slightly less and more volume with the shape and atoms relaxed, at 0 K", "program": "dft", "known_error": "In our tests of r²SCAN on nine mostly stiff crystals without moments, the gap's dE/d ln V was on average 1.0 eV from the measured one and its dE/dP 7 meV per GPa, though a soft crystal's error per GPa can be many times that, and those tests say nothing of a magnet's slopes."}, "notes": ["The slopes leave out spin–orbit coupling, which can change them.", "The remaining notes are on the crystal's structure and ground state.", "r²SCAN can choose the wrong magnetic order, or give one to a crystal that really has none."], "caution": "The crystal's structure or ground state is in some doubt; see the notes after the results.", "structure": {"cell": {"a": 7.448, "c": 10.478}, "sites": [["Mn", "4a", 0, 0.2459, 0], ["Mn", "4c", 0.2496, 0.2496, 0.375], ["Hf", "4b", 0.5, 0.2361, 0], ["S", "8d", 0.0125, 0.2509, 0.7547], ["S", "8d", 0.2551, 0.4858, 0.9926]], "relaxed_in": "r²SCAN", "starting_structure": "a calculated one from the Alexandria database"}, "values": {"gap_slope_with_pressure_meV_per_GPa": -60.8, "gap_slope_with_log_volume_eV": 4.36, "least_direct_gap_slope_with_log_volume_eV": 4.43, "log_moment_slope_with_log_volume": 0.25, "hydrostatic_bulk_modulus_GPa": 71.7}, "ground_state": {"method": "r²SCAN", "program": "dft", "energy_above_hull_meV_per_atom": 20, "band_gap_eV": 0.54, "band_gap_with_spin_orbit_eV": 0.54, "magnetic_order": "ferrimagnetic"}, "notes_on_the_results": {"notes": ["With 2% less and more volume (steps of 0.02 in ln V), and the shape and atoms relaxed, in the same magnetic order, the pressure changes by +1.49 and −1.38 GPa, which is a bulk modulus of 71.7 GPa. Each 1% of volume changes a by 0.33% and c by 0.34%.", "The r²SCAN gap changes by −88 meV when squeezed and by +86 meV when stretched, so dE/d ln V is 4.36 eV and dE/dP is −60.8 meV per GPa.", "The least direct gap changes by −91 meV when squeezed and by +86 meV when stretched, so its dE/d ln V is 4.43 eV and its dE/dP is −61.8 meV per GPa.", "The integral of the spin density's size, which is 1.34 μB per atom, changes by −0.51% when squeezed and by +0.48% when stretched, so d ln m/d ln V is 0.25.", "The remaining notes are on the crystal's structure and ground state.", "Without a U, the gap in r²SCAN of a compound with moments on an open d shell can be several times too narrow."]}, "run_times": {"this_property": ["r²SCAN relaxation in a fixed cell, 7 runs (28 atoms, 64 k-points, spin-polarised): from 50 s (1 step) to 2.2 min (5 steps) on 16 vCPUs (Intel Xeon), summing to 8.6 min.", "r²SCAN single point with band energies, 3 runs (28 atoms, 64 k-points, bands at 21 k-points, spin-polarised): 34 to 93 s each on 16 vCPUs (Intel Xeon), summing to 3.1 min.", "Together these used 3.1 vCPU-hours."]}}